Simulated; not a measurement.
{"formula": "ZnTiN2", "space_group": "P3m1", "property": "relaxed structure and formation energy", "method": {"name": "r²SCAN", "program": "dft", "known_error": "On compounds other than oxides and halides in our tests, it missed measured formation enthalpies by 0.06 eV per atom and volumes by 1.6% on average. Its competing phases and elements may have used any of our builds. Put on one zero, their energies agreed within 0.13 meV per atom in nine of ten, but about one magnetic run in fifty ended in another state."}, "notes": ["A learned potential took the relaxation's first steps, and DFT finished it. No distortion of lower symmetry was looked for, except any that an order of spins or orbitals brings, so the crystal may be unstable against one.", "The hull is built from a list of measured and predicted phases of these elements, in the same method. Most of those were relaxed by a learned potential and then loosely by DFT, which in a few left the potential's cell as it was.", "In our tests the cohesive energies of 22 transition metals missed by 0.4 eV per atom on average, and a compound carries its elements' errors in proportion.", "A label such as N1 counts that element's sites, in the structure's order.", "The formation energy is relative to hcp Zn, ω-Ti (lower in r²SCAN than its usual form) and N₂ molecules.", "The gap in r²SCAN is typically 20 to 30% too narrow, by our tests."], "caution": "Some of these results are doubtful; see the notes after them.", "structure": {"cell": {"a": 3.065, "c": 5.201}, "sites": [["Zn", "1a", 0, 0, 0], ["Ti", "1b", "1/3", "2/3", 0.4513], ["N", "1a", 0, 0, 0.6289], ["N", "1c", "2/3", "1/3", 0.205]], "relaxed_in": "r²SCAN", "before_relaxation": {"source": "a calculated one from the Alexandria database", "space_group": "P3m1", "cell": {"a": 3.088, "c": 5.256}, "sites": [["Zn", "1a", 0, 0, 0], ["Ti", "1b", "1/3", "2/3", 0.4514], ["N", "1a", 0, 0, 0.6283], ["N", "1c", "2/3", "1/3", 0.2066]]}}, "values": {"formation_energy_eV_per_atom": -1.02, "energy_above_hull_meV_per_atom": 44, "cohesive_energy_eV_per_atom": 4.95, "band_gap_eV": 1.35, "gap_is_direct": false, "least_direct_gap_eV": 1.62, "density_g_per_cm3": 5.54, "volume_Å3_per_atom": 10.58, "magnetic_order": "none", "dimensions_of_bonding": 3, "is_polar": true, "nearest_neighbours_Å": {"Zn–N": 1.93, "Ti–N": 2.0}, "neighbours": {"Zn": "4 N (1 at 1.93 and 3 at 2.07 Å) and 3 Ti at 2.94 Å [ZnN₄ tetrahedron, angles 96 to 121°]", "Ti": "6 N (3 at 2.00 and 3 at 2.18 Å), 3 Zn at 2.94 Å and 6 Ti at 3.07 Å [TiN₆ octahedron, angles 85 to 100°]", "N1": "1 Zn at 1.93 Å and 3 Ti at 2.00 Å", "N2": "3 Zn at 2.07 Å and 3 Ti at 2.18 Å"}, "shortest_distances_of_other_pairs_Å": {"Zn–Zn": 3.07}, "lowest_mixture_of_other_formulas": [{"formula": "Ti8N9", "space_group": "P-1", "share_of_atoms": 0.531, "formation_energy_eV_per_atom": -1.872, "structure_is_from": "our own calculations"}, {"formula": "Zn3N2", "space_group": "Ia-3", "share_of_atoms": 0.417, "formation_energy_eV_per_atom": -0.029, "structure_is_from": "the Materials Project"}, {"formula": "N2", "space_group": "Pa-3", "share_of_atoms": 0.052, "formation_energy_eV_per_atom": -0.016, "structure_is_from": "the Materials Project"}], "energy_above_that_mixture_meV_per_atom": -13}, "notes_on_the_results": {"notes": ["In a separate calculation of its elastic constants at 0 K, a strain lowered the structure's energy, so it came out mechanically unstable. These values are for it undistorted.", "Through its 4 N, Zn shares edges with 3 Ti, and corners with 6 Zn (Zn–N–Zn 96°) and 6 Ti. Through its 6 N, Ti shares edges with 3 Zn and 6 Ti, and corners with 6 Zn.", "The crystal lies 44 meV per atom above another structure of this formula, one from the Materials Project in space group Pna2_1. That structure has a formation energy of −1.064 eV per atom and 12.0 Å³ per atom, and is listed with 16 atoms in its primitive cell. On its own mesh of k-points, that structure's gap is 2.7 eV in r²SCAN.", "The relaxed crystal is itself among the listed phases, one built by analogy with a form of ZnHfN₂.", "No moments survive from a start with parallel spins.", "The band gap is indirect, from Γ to L. The least direct gap lies at Γ."]}, "run_times": {"relaxation_and_ground_state": ["The learned potential PET-MAD, first guess at the structure, which DFT may not use (4 atoms): 14 s on 4 vCPUs (AMD EPYC).", "r²SCAN single point, 2 runs (4 atoms): 7 s (243 k-points, spin-polarised) and 7 s (1,029 k-points) on 4 vCPUs (AMD EPYC).", "r²SCAN relaxation (4 atoms, 243 k-points, 5 steps): 6 s on 4 vCPUs (AMD EPYC).", "r²SCAN single point with band energies, 2 runs (4 atoms, 243 k-points): 5 s (bands at 9 k-points) and 8 s (bands at 162 k-points) on 4 vCPUs (AMD EPYC).", "Together these used 3.1 vCPU-minutes."]}}